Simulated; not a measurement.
{"formula": "SrSnV2O8", "space_group": "C2/c", "property": "point defect", "of": {"defect": "Sb on Sn's site"}, "method": {"name": "DD-RSH-CAM supercell at one k-point, with the atoms held where r²SCAN left them after a search in PBEsol, and corrected for its size", "program": "VASP 6.6.1, with our DFT code for the band gap and the permittivities, and pydefect 0.10.1 for the correction", "known_error": "Seventeen donors' levels were 0.19 eV from measured ones on average, but the six deeper than 0.1 eV were 0.4 off and the worst 1.7."}, "notes": ["Charges from +1 to −1 were calculated, in a supercell of 96 atoms whose images lie 10.3 Å apart. There, at one mean-value k-point, away from Γ, VASP relaxed eleven defect structures with PBEsol, and then, with r²SCAN, the best at each charge that the defect held. A relaxation stops, often at its first step in the second functional, once it is predicted to gain under 4 meV more in the first or 8 meV in the second, and that gain is counted. One that runs out of steps may have up to 50 meV left. The size correction (after Kumagai and Oba) uses a static permittivity of 7.3 to 10.4 by axis.", "VASP then ran DD-RSH-CAM on three of the defect's structures and on the perfect cell, with the atoms held. Those are the states that were stable in r²SCAN or might become so, and the hybrid hasn't tested any other charge. The valence-band top is the perfect cell's highest level, moved by r²SCAN's step from its k-point to the true top, and the gap of 6.9 eV is DD-RSH-CAM's by our DFT code. These values leave out spin–orbit coupling, which hardly changes the ground state's gap. DD-RSH-CAM's share of exact exchange falls from 100% at short range to 29% at long range, which is the inverse of the crystal's electronic permittivity, and is half way between at 0.4 Å. Where a band edge is made of d levels whose shell isn't full, DD-RSH-CAM's gap can be far too wide: by 1 to 3 eV in the monoxides from MnO to NiO (Liu et al., 2020, J. Phys.: Condens. Matter 32, 015502). In our tests it is 0.7 eV too wide in TiO₂, whose shell is empty, and in LiCoO₂, whose cobalt has no moment, it is 6.5 eV where HSE06 gives 4.2.", "Only the nearest neighbours are listed, so longer bonds may be left out.", "The remaining notes are on the crystal's structure and ground state.", "In our tests on thirteen oxides of pentavalent V, the gap in r²SCAN was from 13% narrower than the measured one to 30% wider, and more often wider."], "caution": "Some of these results are doubtful; see the notes after them.", "values": {"host_band_gap_eV": 6.89, "stable_charges": null, "transition_levels": [{"charges": "+1/-1", "above_valence_band_eV": null, "below_conduction_band_eV": null}]}, "structure": {"cell": {"a": 16.718, "b": 5.669, "c": 8.583, "beta": 118.91}, "sites": [["Sr", "4e", 0, 0.6724, 0.25], ["Sn", "4c", 0.25, 0.25, 0], ["V", "8f", 0.1404, 0.2327, 0.2611], ["O", "8f", 0.0396, 0.2804, 0.087], ["O", "8f", 0.1375, 0.0408, 0.8557], ["O", "8f", 0.1589, 0.4722, 0.4033], ["O", "8f", 0.2254, 0.2254, 0.2083]], "relaxed_in": "r²SCAN", "starting_structure": "a guess, made by putting other elements into another crystal's structure, and relaxing or resizing it with learned potentials"}, "ground_state": {"method": "r²SCAN", "program": "our DFT code", "energy_above_hull_meV_per_atom": 0, "magnetic_order": "none"}, "notes_on_the_results": {"notes": ["The study in r²SCAN has these doubts. At a charge of −1, but for the move of the conduction-band bottom to HSE06's, electrons are bound hardly more deeply than in the perfect crystal, if at all, and may lie on the host. So that charge isn't counted. Whether a charge more negative than +1 is stable isn't known, since that turns on an energy that this method can't give. The hybrid ran only on its structures, so a level beside a charge of −1 isn't settled here either.", "As the Fermi level rises through the gap, the defect's charge seems to go from +1 to −1. (+1/−1) isn't settled, and came out 5.45 eV above the valence-band top and 1.44 eV below the conduction-band bottom. It takes more than one electron at once (negative U), and there the charge 0 lies 0.19 eV higher.", "Counting from the valence-band top, the study from r²SCAN's energies, in HSE06's gap of 4.9 eV, has (+1/−1) at 3.73 eV. That puts (+1/−1) 1.13 eV below HSE06's conduction-band bottom. Not all of that study's levels are settled.", "At a charge of +1, it has 6 O at 1.98 Å, where Sn had 6 O at 2.02 to 2.07 Å. At a charge of −1, it has 6 O at 2.14 to 2.37 Å, where Sn had 6 O at 2.02 to 2.07 Å.", "At a charge of +1, DD-RSH-CAM leaves a force of 1.1 eV/Å, net of any in the perfect cell, on an atom, so that state might gain up to some tenths of an eV by relaxing."]}, "run_times": {"this_property": ["Our DFT code, r²SCAN DFPT permittivity and Born charges with their ground state (24 atoms, 24 k-points, further k-points of its own for the field's response): 20 s on 16 vCPUs (AMD EPYC).", "Our DFT code, RPA@r²SCAN dielectric matrix at one q-point with its ground state (24 atoms, 3 k-points, 1,485 empty bands, 150 eV screening cutoff): 46 s on 16 vCPUs (Intel Xeon).", "Our DFT code, DD-RSH-CAM single point (24 atoms, 16 k-points): 53 s on 16 vCPUs (AMD EPYC).", "Our DFT code, DD-RSH-CAM's screened stand-in single point with band energies (24 atoms, 16 k-points, bands at 2 k-points): 96 s on 16 vCPUs (Intel Xeon).", "Our DFT code, HSE06 single point with band energies (24 atoms, 16 k-points, bands at 2 k-points): 61 s on 16 vCPUs (Intel Xeon).", "Our DFT code, r²SCAN single point with band energies (24 atoms, 60 k-points, bands at 4 k-points): 9 s on 16 vCPUs (Intel Xeon).", "Our DFT code, r²SCAN DFPT Γ-point phonons, permittivity and Born charges with their ground state (24 atoms, 24 k-points, further k-points of its own for the field's response): 54 s on 16 vCPUs (Intel Xeon).", "pydefect, finite-size charge corrections, 12 runs: 2 to 4 s each on 4 vCPUs, summing to 28 s.", "Its runs, timed or not, include those on the perfect crystal, and the semilocal search for the defect's structures."]}}